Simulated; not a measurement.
{"formula": "CrBr3", "space_group": "R-3", "property": "the optical frequencies, with the atoms that move in each", "method": {"name": "lattice dynamics at Γ, starting from the crystal as relaxed in PBE+U (U = 2.8 eV on Cr)", "program": "our DFT code", "run_in": "PBE+U", "as_run": ["Our DFT code calculated the vibrations at Γ by perturbation theory in PBE+U, for the relaxed crystal, in its magnetic order."], "in_general": "The harmonic frequencies at the zone centre of the primitive cell are calculated in the ground state's own method and magnetic order, for a metal or an insulator. They leave out the longitudinal shift, anharmonicity and the rest of the zone, so they can't show that a crystal is stable. Against 15 or more crystals' measurements, r²SCAN's and HSE06's highest frequency was typically 2 or 3% off, more if soft. Our DFT code gives the force constants, or VASP the forces on displaced atoms, from which our own scripts take them. The scripts impose the crystal's symmetry and the acoustic sum rule, and find the modes.", "caveats": ["It is sometimes given in P3, a subgroup of this structure's R-3."]}, "notes": ["Our DFT code calculated the vibrations at Γ by perturbation theory in PBE+U, for the relaxed crystal, in its magnetic order."], "caution": "Some of these results are doubtful; see the notes after them.", "values": {"lowest_optical_vibration_at_Γ_in_cm⁻¹": 62, "highest_vibration_at_Γ_without_the_longitudinal_shift_in_cm⁻¹": 290}, "structure": {"cell": {"a": 6.496, "c": 21.336}, "sites": [["Cr", "6c", 0, 0, 0.1666], ["Br", "18f", -0.0252, 0.3082, 0.0987]], "relaxed_in": "PBE+U (U = 2.8 eV on Cr)", "starting_structure": "a measured one from the Crystallography Open Database"}, "notes_on_the_results": {"notes": ["Optical vibrations at Γ in cm⁻¹, each with the element that has the largest share of its kinetic energy: 62 (×2, 100% Br), 69 (97% Br), 88 (100% Br), 95 (×2, 96% Br), 108 (79% Br), 128 (×2, 90% Br), 138 (×2, 96% Br), 142 (×2, 100% Br), 161 (100% Br), 163 (100% Br), 228 (78% Cr), 242 (×2, 78% Cr), 260 (×2, 86% Cr), 290 (80% Cr). In a polar crystal these are the transverse frequencies.", "Each element's frequency in cm⁻¹, if one of its atoms moved in every primitive cell, all in step, with the other atoms held, as a root mean square over sites and directions: Cr 232 and Br 124. The root mean square of all the frequencies at Γ, with the three acoustic ones as zero, is 158 cm⁻¹."], "on_the_method": {"caveats": ["Its layers, chains or molecules are all but unbound in this functional, so its volume probably depends on where the relaxation stopped."]}}, "run_times": {"this_calculation": ["Our DFT code, PBE+U DFPT Γ-point phonons with their ground state (8 atoms, 81 k-points, spin-polarised): 31 s on 16 vCPUs (AMD EPYC)."]}}